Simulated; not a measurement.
{"formula": "Zr2N2Se", "space_group": "P-3m1", "property": "refractive index and optical absorption", "method": {"name": "r²SCAN by independent particles, moved to HSE06's gap, without excitons, local fields, phonons or spin–orbit coupling", "program": "dft", "known_error": "In our tests on 54 crystals with direct gaps over 1.2 eV, it missed the refractive index measured below the gap by 3% on average, while Abbe numbers were about a quarter too high, and absorption near the edge was often only half the measured."}, "notes": ["The onsets share the error of HSE06's gap. In our tests on 150 semiconductors to which it gave 1 to 4 eV, HSE06 missed the measured gap by 0.3 eV on average, and was up to about 1 eV too narrow in ionic ones."], "caution": "The crystal's structure or ground state is in some doubt; see the notes after the results.", "structure": {"cell": {"a": 3.649, "c": 6.657}, "sites": [["Zr", "2d", "1/3", "2/3", 0.3045], ["N", "2d", "1/3", "2/3", 0.6306], ["Se", "1a", 0, 0, 0]], "relaxed_in": "r²SCAN", "starting_structure": "a calculated one from the Materials Project"}, "values": {"refractive_index_at_long_wavelengths": 2.93, "electronic_permittivity": 8.61, "refractive_index_at_589_nm": 3.16, "refractive_index_at_589_nm_by_polarisation": {"across c": 3.14, "along c": 3.21}, "birefringence_at_long_wavelengths": 0.073, "birefringence_at_589_nm": 0.07, "abbe_number": null, "onset_of_direct_absorption_at_1_per_μm_eV": 2.82, "onset_above_band_gap_eV": 1.68, "onset_of_direct_absorption_at_10_per_μm_eV": 3.13, "direct_absorption_at_589_nm_per_μm": 0, "efficiency_of_an_ideal_solar_cell_0.5_μm_thick_by_direct_absorption_percent": 2.3}, "ground_state": {"method": "r²SCAN", "program": "dft", "energy_above_hull_meV_per_atom": 13, "magnetic_order": "none"}, "notes_on_the_results": {"notes": ["Every transition is moved up by 0.62 eV, which makes the least direct gap 2.48 eV, as in HSE06. The band gap in HSE06 is 1.14 eV, and without phonons nothing is absorbed between the two.", "The transition across r²SCAN's least direct gap, at K, is weak: its Kane energy 2|p|²/m is 0.03 eV, as a mean over polarisations (0.00 across c and 0.08 along c). The first transition at that point whose mean Kane energy is 1 eV or more lies 1.35 eV higher.", "Direct absorption that is under 1 per μm, but can still matter in a thick piece, begins at the least direct gap of 2.48 eV.", "Some polarisation reaches 1 per μm at 2.76 eV, and at 3.14 eV all of them do, a spread of 0.38 eV. By axis, it is first reached at 2.76 eV across c and 3.14 eV along c.", "Up to 9 eV, the mean ε₂, smoothed by 0.1 eV, has peaks of 15 at 5.4 eV, 10 at 7.3 eV and 9.2 at 8.3 eV.", "The mean index rises by 0.2225 from 656 to 486 nm, for an Abbe number of 9.7, which doesn't count, since the crystal absorbs at or near those wavelengths.", "Sunlight (AM1.5G) offers 42.9 mA/cm² above the band gap of 1.14 eV, of which a film 500 nm thick on a mirror, with no reflection at its front, absorbs 3.2 by direct transitions. With only the radiative loss of a perfect absorber with that gap, a film's efficiency would be 2.3%. With so indirect a gap a real film also absorbs with a phonon's help, as silicon does, and could be far more efficient.", "The remaining notes are on the crystal's structure and ground state.", "The crystal lies 13 meV per atom above another structure of this formula, one from the Materials Project in space group P6_3/mmc.", "At its size, the gap in r²SCAN is typically 20 to 40% too narrow, by our tests, and can be under half the real one."]}, "run_times": {"this_property": ["HSE06 single point with band energies (5 atoms, 243 k-points, bands at 1 k-point): 12 s on 16 vCPUs (AMD EPYC).", "r²SCAN single point with independent-particle optics, 2 runs (5 atoms, 450 k-points): 8 s (1 k-point for the optics, 19 empty bands) and 1.9 min (27 empty bands, k·p interpolation between the k-points) on 4 vCPUs (AMD EPYC).", "Together these used 12 vCPU-minutes."]}}